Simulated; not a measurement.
{"formula": "Nb3Se5", "space_group": "P1", "property": "band gap", "method": {"name": "HSE06, without phonons or spin–orbit coupling", "program": "dft", "known_error": "In our tests HSE06 closed several narrow gaps, of up to 0.3 eV, and an optical one of 0.75 eV. A zero can also be false where the real crystal has a lower symmetry."}, "notes": ["The calculation keeps the crystal's symmetry, so it could miss a gap that needs orbitals or charges to order, or atoms to pair."], "caution": "The crystal's structure or ground state is in some doubt; see the notes after the results.", "structure": {"cell": {"a": 8.26, "b": 9.278, "c": 9.65, "alpha": 93.96, "beta": 95.02, "gamma": 113.44}, "sites": [["Nb", "1a", 0, 0, 0], ["Nb", "1a", 0.0299, 0.8954, 0.504], ["Nb", "1a", 0.1449, 0.3107, 0.6042], ["Nb", "1a", 0.2325, 0.7058, 0.7028], ["Nb", "1a", 0.3387, 0.1051, 0.8027], ["Nb", "1a", 0.4355, 0.5025, 0.8922], ["Nb", "1a", 0.5485, 0.911, 0.0025], ["Nb", "1a", 0.5914, 0.3943, 0.5977], ["Nb", "1a", 0.6387, 0.3033, 0.1082], ["Nb", "1a", 0.7421, 0.7086, 0.2005], ["Nb", "1a", 0.8402, 0.1034, 0.2989], ["Nb", "1a", 0.9313, 0.5036, 0.4062], ["Se", "1a", 0.0023, 0.0544, 0.733], ["Se", "1a", 0.0496, 0.9546, 0.2498], ["Se", "1a", 0.1047, 0.4526, 0.8326], ["Se", "1a", 0.1338, 0.3594, 0.3414], ["Se", "1a", 0.2094, 0.8537, 0.9357], ["Se", "1a", 0.2297, 0.7515, 0.4413], ["Se", "1a", 0.3043, 0.2562, 0.0331], ["Se", "1a", 0.3252, 0.1405, 0.5343], ["Se", "1a", 0.4119, 0.6571, 0.1258], ["Se", "1a", 0.4328, 0.5713, 0.6321], ["Se", "1a", 0.5074, 0.0495, 0.233], ["Se", "1a", 0.5339, 0.9569, 0.739], ["Se", "1a", 0.598, 0.4536, 0.3316], ["Se", "1a", 0.6443, 0.3544, 0.8494], ["Se", "1a", 0.7014, 0.8518, 0.4273], ["Se", "1a", 0.7333, 0.7464, 0.9297], ["Se", "1a", 0.8044, 0.2488, 0.5318], ["Se", "1a", 0.8421, 0.1748, 0.0394], ["Se", "1a", 0.8973, 0.6507, 0.6385], ["Se", "1a", 0.937, 0.5572, 0.1457]], "relaxed_in": "r²SCAN", "starting_structure": "a guess, made by putting other elements into another crystal's structure, and relaxing or resizing it with learned potentials"}, "values": {"band_gap_eV": 0.0}, "ground_state": {"method": "r²SCAN", "program": "dft", "energy_above_hull_meV_per_atom": 20, "band_gap_eV": 0.0, "magnetic_order": "none"}, "notes_on_the_results": {"notes": ["The valence and conduction bands overlap, by at least 0.09 eV.", "The remaining notes are on the crystal's structure and ground state.", "The ground state's bands, in r²SCAN, touch or overlap only slightly, and that functional can close a real gap."]}, "run_times": {"this_property": ["HSE06 single point with band energies (32 atoms, 18 k-points, bands at 11 k-points): 2.2 min on 32 vCPUs (AMD EPYC).", "HSE06 single point (32 atoms, 18 k-points): 60 s on 32 vCPUs (AMD EPYC).", "Together these used 1.7 vCPU-hours."]}}